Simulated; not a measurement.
{"formula": "Y4In2O", "space_group": "I4/mmm", "property": "surface energy and work function", "of": {"face": "(1 0 3)", "terminations": ["YO, with In at 0.30 Å beneath it as cut", "In, with 3 Y at 1.47 Å beneath it as cut"]}, "method": {"name": "r²SCAN on a slab", "program": "dft", "known_error": "In our r²SCAN tests, work functions were 0.2 eV too low on average and up to 0.7 (37 faces of 16 crystals), and five elements' mean surface energies within 21% of measurement; compounds' are untested."}, "notes": ["The surface stress is rough: in our test on one face of a metal, it went from 0.8 to 1.9 N/m with the mesh and the thickness.", "The slab's two sides differ, so its energy and stress are their means, and any pair of numbers is in the order of the terminations.", "The slab is bare and stoichiometric. A learned potential (PET-OMat) chose its cut and starting positions, from which r²SCAN relaxed it, with its middle held. A reconstruction may have been missed, and no other thickness was tried."], "caution": "Some of these results are doubtful; see the notes after them.", "values": {"mean_surface_energy_J_per_m2": 1.21, "work_function_eV": [3.06, 3.74], "mean_tensile_surface_stress_averaged_over_directions_N_per_m": 0.7, "outer_atoms_move_out_from_slab_middle_A": [{"Y": 0.0, "O": -0.36}, {"In": -0.14}]}, "structure": {"cell": {"a": 4.631, "c": 16.449}, "sites": [["Y", "4c", 0, 0.5, 0], ["Y", "4e", 0, 0, 0.1691], ["In", "4e", 0, 0, 0.3619], ["O", "2a", 0, 0, 0]], "relaxed_in": "r²SCAN", "starting_structure": "a calculated one from the Alexandria database", "slab": {"atoms": 28, "thickness_A": 14.2, "surface_cell": {"a": 4.63, "b": 11.01, "gamma": 102.1}}}, "ground_state": {"method": "r²SCAN", "program": "dft", "energy_above_hull_meV_per_atom": 49, "magnetic_order": "none"}, "notes_on_the_results": {"notes": ["The cut breaks 16.0 Y–In (3.17 to 3.31 Å), 12.0 Y–Y (3.27 to 3.62 Å) and 4.0 Y–O (2.32 to 2.78 Å) bonds per nm², for the two new faces together.", "Another cut of this face gives 1.19 J/m².", "Another cut of this face, which the learned potential puts about as low or lower, wasn't calculated to the end or failed a check.", "The remaining notes are on the crystal's structure and ground state.", "Another structure of this formula, one from Alexandria in space group P2_1/m, lies 9 meV per atom below the crystal.", "The ground state's bands, in r²SCAN, touch or overlap only slightly, and that functional can close a real gap."]}, "run_times": {"this_property": ["The learned potential PET-OMat, first guess at the structure, which DFT may not use (7 atoms): 15 s on 4 vCPUs (AMD EPYC).", "The learned potential PET-OMat, screening and relaxations of candidate slabs, 3 runs (at most 112 atoms): from 41 s (1 face) to 4.7 min (14 faces) on 16 vCPUs (AMD EPYC), summing to 6.5 min.", "r²SCAN relaxation in a fixed cell, 6 runs (cell with vacuum): from 26 s (14 atoms, 64 k-points, 5 steps) to 3.8 min (56 atoms, 16 k-points, 6 steps) on 16 vCPUs (Intel Xeon), summing to 13 min.", "r²SCAN single point, 4 runs: from 46 s (14 atoms, 144 k-points, cell with vacuum) to 66 s (7 atoms, 1,260 k-points) on 4 vCPUs (Intel Xeon), summing to 3.9 min.", "r²SCAN single point, 8 runs: from 28 s (14 atoms, 720 k-points) to 3.3 min (42 atoms, 48 k-points, cell with vacuum) on 16 vCPUs (Intel Xeon), summing to 14 min.", "r²SCAN single point with band energies (14 atoms, 144 k-points, bands at 17 k-points, cell with vacuum): 32 s on 16 vCPUs (Intel Xeon).", "Together these used 9.3 vCPU-hours.", "These runs were for 6 cuts of its faces together."]}}